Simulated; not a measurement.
{"material": "amorphous Al₈₀Ca₂₀ oxynitride with 5% N", "nominal_atomic_percent": {"Al": 33.81, "Ca": 8.45, "N": 2.89, "O": 54.85}, "how_its_cells_were_made": "The learned potential PET-MAD-S 1.6 cooled 6 melts of about 101 atoms (starting temperature 3200 to 3600 K) at 71 to 80 K/ps, with its pressure corrected to DFT's, to 45% of their starting temperature, and then to 300 K in a few ps. VASP, in r²SCAN+rVV10 without spin, then relaxed each glass's atoms and volume at 0 K. Springs kept the hot anions from pairing. So fast a quench leaves more disorder than a real glass has, and the composition may really crystallise or unmix.", "cell": "Number 2 of 6. One cell's values scatter about the glass's.", "atoms_in_the_cell": {"Al": 35, "Ca": 9, "N": 3, "O": 57}, "structure": {"method": "A learned potential's quench, last relaxed in r²SCAN+rVV10 by our DFT code.", "cubic_cell_side_angstrom": 10.652, "positions_angstrom": {"Al": [[1.43, 2.2, 6.24], [8.91, 6.29, 6.76], [1.2, 7.36, 6.23], [7.02, 0.44, 1.28], [1.04, 8.17, 3.61], [4.21, 0.25, 0.15], [7.48, 9.96, 8.95], [6.66, 4.69, 6.88], [3.82, 7.87, 2.25], [10.54, 8.56, 8.28], [9.95, 1.77, 0.81], [1.41, 10.07, 6.49], [0.75, 5.44, 8.28], [1.51, 4.41, 0.53], [7.42, 3.42, 1.28], [2.55, 4.7, 5.66], [8.62, 7.09, 3.71], [8.12, 4.62, 4.0], [3.5, 4.87, 2.49], [9.41, 8.79, 0.42], [9.81, 0.91, 8.24], [4.58, 2.85, 0.84], [3.95, 0.12, 7.6], [4.63, 2.68, 6.64], [3.68, 8.61, 5.45], [1.97, 9.6, 1.35], [0.08, 0.37, 3.8], [5.38, 3.66, 4.01], [0.54, 4.89, 3.81], [9.51, 5.68, 1.26], [1.16, 7.24, 10.57], [5.92, 7.54, 7.69], [8.32, 9.65, 3.24], [9.36, 3.47, 6.68], [3.99, 8.32, 9.94]], "Ca": [[1.85, 2.16, 2.46], [5.77, 6.78, 4.46], [8.4, 9.33, 6.24], [7.62, 1.71, 4.66], [4.79, 0.19, 3.68], [6.53, 2.26, 9.04], [6.63, 6.24, 0.66], [1.85, 1.88, 9.57], [3.83, 5.2, 9.15]], "N": [[1.83, 8.74, 5.21], [3.92, 9.15, 0.96], [7.22, 6.35, 7.3]], "O": [[5.16, 4.12, 7.55], [8.79, 7.23, 0.85], [7.75, 3.38, 7.35], [8.54, 9.9, 1.46], [5.25, 2.22, 5.02], [5.99, 3.78, 0.32], [4.36, 8.51, 3.81], [0.64, 2.93, 0.68], [6.67, 9.11, 7.68], [8.84, 5.99, 5.04], [2.43, 0.6, 0.83], [9.04, 9.05, 9.32], [4.09, 10.21, 5.94], [1.94, 5.83, 6.96], [2.77, 7.05, 10.03], [4.31, 3.25, 2.62], [5.29, 7.23, 9.37], [1.04, 6.42, 4.55], [4.1, 1.95, 10.03], [9.19, 10.6, 4.5], [1.14, 0.89, 5.11], [9.7, 5.01, 2.9], [2.05, 7.75, 2.18], [2.93, 3.16, 6.56], [1.18, 9.98, 2.91], [10.55, 2.28, 7.27], [10.31, 1.02, 9.89], [4.63, 7.48, 6.42], [8.42, 4.6, 0.53], [3.3, 4.26, 0.65], [1.76, 4.5, 2.57], [10.02, 7.67, 6.73], [7.41, 6.05, 2.93], [3.86, 4.9, 4.43], [4.55, 6.27, 2.15], [9.02, 3.35, 4.97], [1.61, 4.37, 9.32], [5.26, 1.14, 1.43], [5.12, 1.37, 7.62], [7.54, 8.4, 4.26], [9.9, 8.21, 3.28], [0.2, 6.93, 9.09], [2.22, 0.79, 7.43], [10.34, 1.48, 2.52], [9.98, 4.98, 7.35], [1.12, 3.74, 5.07], [0.52, 5.84, 0.74], [7.05, 3.38, 3.02], [0.58, 8.87, 0.32], [8.11, 1.87, 0.85], [10.39, 10.18, 7.3], [6.54, 10.52, 10.3], [6.94, 0.16, 3.09], [6.49, 4.62, 5.08], [3.94, 9.92, 9.14], [8.1, 0.71, 8.06], [1.58, 8.62, 7.67]]}}, "density": {"method": "The volume that VASP's r²SCAN+rVV10 gave after the learned potential's quench.", "known_error": "It was 4% from the measured density (root mean square) in 45 oxide glasses and dense films.", "g_per_cm3": 3.1}, "thermal_conductivity": {"method": "Calculated by the harmonic theory of Allen and Feldman, in r²SCAN+rVV10 without spin, by our plane-wave PAW DFT code. That relaxed the cell's atoms again at its volume, to 0.003 eV/Å, and found its force constants by perturbation theory, at 500 eV and Γ. They were interpolated to 4×4×4 wavevectors, with the long-ranged forces of the Born charges. A mode's diffusivity sums its couplings to the others by the heat flux, and we gave that sum's delta function a Gaussian's standard deviation of 1.3 meV, which is four spacings of the lower half of the modes. The modes have Bose–Einstein statistics, and the structure is frozen at every temperature. Anharmonicity, the long free paths of sound waves, any electrons' heat and a film's interfaces are left out.", "known_error": "It usually reads low, and it failed its check on films. For about 55 bulk oxide glasses at room temperature, it gave a median 0.8 of the measured value, and 0.65 to 1.1 for eight in ten. About a quarter of those were measured as diffusivities, which we multiplied by our own heat capacities. For 19 oxide and nitride films the median was 0.8 too, but that range was 0.5 to 1.6, and it predicted the changes between one laboratory's films no better than assuming none. In–Zn and In–Ga–Zn oxides read 0.45 to 0.75, and no oxide of Hf or Zr could be checked. Other temperatures are nearly unchecked, and the cold values can be much lower still, as Si₃N₄'s was at 100 K.", "at_300_k_w_per_m_k": 1.28, "along_x_y_and_z_at_300_k_w_per_m_k": [1.23, 1.38, 1.24], "by_temperature_w_per_m_k": {"100 K": 0.523, "150 K": 0.806, "200 K": 1.02, "250 K": 1.17, "300 K": 1.28, "400 K": 1.42, "500 K": 1.5, "600 K": 1.55}}, "dielectric_response": {"method": "Perturbation theory in r²SCAN+rVV10 by our DFT code, on a shifted 2×2×2 mesh, with the ions' part from the harmonic modes at Γ. One soft mode can dominate that part in a cell.", "known_error": "These weren't themselves checked against measurements. In 356 oxide cells both constants were a median 2% above those of a method in VASP, whose static constant erred by about 25% against measured oxides. That one was 1.6 to 1.8 times too high for five of nine films with much La or Zr, and only 0.4 to 0.6 of the four highest measured constants, those of Nb₂O₅, SrTa₂O₆, LaLuO₃ and a bismuth borate.", "electronic_dielectric_constant": 2.94, "static_dielectric_constant": 10.0, "mean_born_charges_e": {"Al": 2.66, "Ca": 2.4, "N": -2.1, "O": -1.9}}, "run_times": ["r²SCAN+rVV10 relaxation, perturbation theory with a field and Allen–Feldman sums in our DFT code (104 atoms): 437 s on 16 vCPUs (AMD EPYC)."]}